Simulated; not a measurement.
{"formula": "Rb2AgCu2F7", "space_group": "I4/mmm", "property": "relaxed structure and formation energy", "method": {"name": "r²SCAN+U (U = 3 eV on Cu)", "program": "dft", "known_error": "On oxides, oxysalts and halides of mono- and divalent Cu in our tests, each left out of the fit of its elements' energies, it missed measured formation enthalpies by 0.02 eV per atom on average. Its competing phases and elements may have used any of our builds. Put on one zero, their energies agreed within 0.13 meV per atom in nine of ten, but about one magnetic run in fifty ended in another state."}, "notes": ["A learned potential took the relaxation's first steps, and DFT finished it. No distortion of lower symmetry was looked for, except any that an order of spins or orbitals brings, so the crystal may be unstable against one.", "The hull is built from a list of measured and predicted phases of these elements, in the same method. Most of those were relaxed by a learned potential and then loosely by DFT, which in a few left the potential's cell as it was.", "The energies of the metals with a U, and of O₂, F₂ and Cl₂, each have a shift that is fitted to measured formation enthalpies.", "A label such as F1 counts that element's sites, in the structure's order.", "The formation energy is relative to bcc Rb, fcc Ag, Cu's fitted energy and F₂'s fitted energy.", "Our list of phases has no other structure of this formula, so none was compared.", "Its gap is called direct or indirect in the zone of the magnetic cell, which is twice as large as the crystal's primitive cell and folds its bands.", "In our tests on five chlorides and bromides, the gap in r²SCAN with a U was up to 1.5 eV too narrow. We have tested no fluoride, whose gap may be several eV too narrow.", "r²SCAN+U can choose the wrong magnetic order, or give one to a crystal that really has none.", "Where Cu is beyond divalent, the gap and the moments can be false: r²SCAN with a U gave both to LaCuO₃, whose films are paramagnetic metals (Wang et al., arXiv:2504.07369, 2025)."], "caution": "Some of these results are doubtful; see the notes after them.", "structure": {"cell": {"a": 4.152, "c": 20.692}, "sites": [["Rb", "4e", 0, 0, 0.1796], ["Ag", "2a", 0, 0, 0], ["Cu", "4e", 0, 0, 0.4092], ["F", "2b", 0, 0, 0.5], ["F", "4e", 0, 0, 0.3172], ["F", "8g", 0, 0.5, 0.087]], "relaxed_in": "r²SCAN+U (U = 3 eV on Cu)", "before_relaxation": {"source": "a calculated one from the Alexandria database", "space_group": "I4/mmm", "cell": {"a": 4.123, "c": 21.651}, "sites": [["Rb", "4e", 0, 0, 0.1825], ["Ag", "2a", 0, 0, 0], ["Cu", "4e", 0, 0, 0.4088], ["F", "2b", 0, 0, 0.5], ["F", "4e", 0, 0, 0.3152], ["F", "8g", 0, 0.5, 0.0886]]}}, "values": {"formation_energy_eV_per_atom": -2.139, "energy_above_hull_meV_per_atom": 61, "band_gap_eV": 1.95, "gap_is_direct": true, "least_direct_gap_eV": 1.95, "density_g_per_cm3": 5.02, "volume_Å3_per_atom": 14.86, "magnetic_order": "antiferromagnetic", "kind_of_order_is_decided_in_this_method": true, "net_moment_μB_per_formula_unit": 0.0, "dimensions_of_bonding": 3, "is_polar": false, "nearest_neighbours_Å": {"Cu–F": 1.88, "Ag–F": 2.75, "Rb–F": 2.83}, "neighbours": {"Rb": "9 F (4 at 2.83, 1 at 2.85 and 4 at 2.94 Å)", "Ag": "12 F (8 at 2.75 and 4 at 2.94 Å) [AgF₁₂ cuboctahedron]", "Cu": "6 F (1 at 1.88, 1 at 1.90 and 4 at 2.08 Å) [CuF₆ octahedron, uneven bonds]", "F1": "2 Cu at 1.88 Å (180° apart) and 4 Ag at 2.94 Å", "F2": "1 Cu at 1.90 Å and 5 Rb (1 at 2.85 and 4 at 2.94 Å)", "F3": "2 Cu at 2.08 Å (176° apart), 2 Ag at 2.75 Å and 2 Rb at 2.83 Å"}, "shortest_distances_of_other_pairs_Å": {"Rb–Cu": 3.46, "Ag–Cu": 3.49, "Rb–Ag": 3.72, "Cu–Cu": 3.76}, "lowest_mixture_of_other_formulas": [{"formula": "RbCuF3", "space_group": "I4/mcm", "share_of_atoms": 0.833, "formation_energy_eV_per_atom": -2.406, "structure_is_from": "the Materials Project"}, {"formula": "AgF", "space_group": "P6_3/mmc", "share_of_atoms": 0.167, "formation_energy_eV_per_atom": -1.169, "structure_is_from": "our own calculations"}], "energy_above_that_mixture_meV_per_atom": 61}, "notes_on_the_results": {"notes": ["Through its 12 F, Ag shares faces with 4 Ag and 8 Cu, and corners with 4 Ag. Through its 6 F, Cu shares faces with 4 Ag, and corners with 5 Cu (Cu–F–Cu 176 to 180°). That count leaves out Rb.", "The AgF in the mixture lies 20 meV per atom below a measured form, which is in space group Fm-3m (COD 9008598).", "Occupations of the d shells' natural orbitals, out of 1 for each spin, with U = 3 eV on Cu: Cu, majority 1.00 × 3, 0.99 × 2 and minority 1.00 × 3, 0.99, 0.20.", "The electrons with a U may settle in several states, and this is the lowest that a search found in this cell."]}, "run_times": {"relaxation_and_ground_state": ["The learned potential PET-MAD, first guess at the structure, which DFT may not use (12 atoms): 10 s on 4 vCPUs (Intel Xeon).", "r²SCAN+U single point, 15 runs: from 5 s (12 atoms, 49 k-points, light settings) to 39 s (24 atoms, 24 k-points, spin-polarised, light settings) on 4 vCPUs, summing to 5.0 min.", "r²SCAN+U single point, 3 runs (24 atoms, spin-polarised): from 12 s (36 k-points, light settings) to 50 s (128 k-points) on 16 vCPUs (Intel Xeon), summing to 77 s.", "r²SCAN+U search for the lowest filling of the orbitals, 2 runs (spin-polarised, light settings): 23 s (24 atoms, 15 k-points) and 47 s (12 atoms, 25 k-points) on 4 vCPUs (Intel Xeon).", "r²SCAN+U relaxation, 2 runs (spin-polarised): 15 s (12 atoms, 100 k-points, 7 steps) and 26 s (24 atoms, 32 k-points, 5 steps) on 16 vCPUs (Intel Xeon).", "r²SCAN+U single point with band energies, 2 runs (24 atoms, 128 k-points, spin-polarised): 44 s (bands at 9 k-points) and 58 s (bands at 49 k-points) on 16 vCPUs (Intel Xeon).", "Together these used 84 vCPU-minutes."]}}